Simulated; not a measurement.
{"material": "amorphous Y₀.₇P₀.₃O₁.₈ on monolayer WSe₂", "family": "amorphous insulators on monolayer channels", "design": {"channel": "WSe2", "host": "Y", "guest": "P", "share": 0.3, "nitrogen": 0}, "what": "one periodic stack of amorphous Y₀.₇P₀.₃O₁.₈ and monolayer WSe₂, with two interfaces", "formula": "W12Y31H8O83P13Se24", "method": "A stack is periodic, with one perfect trigonal prismatic sheet of 12 formula units between the two faces of a film of the insulator. The film was melted and quenched alone by the learned potential PET-MAD, with every mass set to 25 u, and four hydrogens on each face, which extra anions balance (two H₂O in an oxide). Restraints kept it within 21 Å, the anions apart, and each hydrogen on an anion near its face. That potential, with D3's dispersion, laid the sheet on the film and set the stack's height. Then r²SCAN+rVV10 relaxed its atoms for up to about eight steps at Γ, and r²SCAN at one other k-point lined up the sheet and the film's middle by the potentials at their atoms. The insulator's edges are medians over 6 cells of the glass alone, which PET-MAD quenched and r²SCAN relaxed. They are from PBE0 with 1/ε∞ of exact exchange, in one snapshot of PET-MAD's zero-point and 300 K vibrations. The sheet is cut from the 2H crystal, as r²SCAN+rVV10 relaxes that. Its edges are the free sheet's in HSE06, each moved as spin–orbit coupling moves r²SCAN's. The code is our DFT code, but for the crystal, the spin–orbit shifts and the glass's ε∞, which are VASP's.", "check_against_measurements": {"summary": "This method failed its check, against 20 barriers for holes by photoemission on MoS₂ and WS₂ of one or more layers. A change of insulator was 1.31 eV off (root mean square), where 0.5 was allowed and predicting no change gives 1.28. The values were 1.0 eV off, and the worst, one each of TiO₂ and ZnO, 2.5 eV. Three changes of channel on silica were 0.95 eV off, against 0.57. Six conduction edges by internal photoemission were from 0.4 eV too low to 1.4 eV too high. These figures are from before hydrogen was tethered to the anions in the melt. The channel's gap, which the barrier for electrons subtracts, is unchecked, as are the density, the permittivity and the bonds.", "properties": {}}, "caveats": ["The barriers rest on the dipoles of the film's faces, which the potential and the assumed amount of hydrogen set, and the standard errors leave that out. The potential feels no long-range field, and nothing keeps a film unpolarised. So a stack's barriers are for the film's middle, between faces whose own can differ by 2 eV. An insulator that is grown on a sheet may meet it quite differently, and its screening of the sheet's gap isn't included.", "A stack has a gap if r²SCAN gives it over 0.3 eV at its one k-point. The others are averaged in, and the mean is unsound if they are the majority.", "By our own rule, a cell is partly crystallised if its cations' strongest Bragg peak is over half a perfect crystal's. Glassy ones have 0.15 to 0.4 of it, and some lie between.", "The hybrid's gaps of these glasses can miss those of real films by about 2 eV either way. Silica's is 9.9 eV against a measured 8.9 (Afanas'ev and Stesmans, 2000).", "The quick quench leaves defects in some films, such as molecules of water, or silicon with under four anions."], "this_stack": {"electron_barrier_ev": 3.08, "hole_barrier_ev": 2.217, "r2scan_gap_at_one_k_point_ev": 2.127}, "mean_of_all_stacks": {"electron_barrier_ev": 3.003, "hole_barrier_ev": 2.295, "percent_with_a_gap": 81.25}, "partly_crystallised": false, "strongest_bragg_peak_of_the_cations": 0.403, "closest_pair_across_without_hydrogen": {"atoms": "Se–O", "angstrom": 2.95}, "hydrogens_on_no_anion": 0, "oxygens_with_two_or_more_hydrogens": 1, "quench_ps": 13.8, "structure_from_learned_potential": {"lattice_angstrom": [[11.424, 0.0, 0.0], [-5.712, 9.894, 0.0], [0.0, 0.0, 24.599]], "sites_fractional": [["W", 0.187, 0.6569, 0.0613], ["Se", 0.8545, 0.3237, 0.9929], ["Se", 0.8517, 0.3219, 0.1274], ["W", 0.3531, 0.9887, 0.0593], ["Se", 0.0201, 0.6561, 0.9934], ["Se", 0.0192, 0.6558, 0.1286], ["W", 0.1855, 0.1547, 0.0609], ["Se", 0.8526, 0.8221, 0.9936], ["Se", 0.8532, 0.8229, 0.1291], ["W", 0.3531, 0.491, 0.0617], ["Se", 0.0185, 0.1555, 0.9942], ["Se", 0.019, 0.156, 0.1285], ["W", 0.5199, 0.8233, 0.061], ["Se", 0.1867, 0.4902, 0.994], ["Se", 0.1861, 0.4902, 0.1291], ["W", 0.5217, 0.3222, 0.0606], ["Se", 0.1852, 0.9892, 0.9927], ["Se", 0.1877, 0.9889, 0.1277], ["W", 0.6871, 0.6559, 0.0616], ["Se", 0.354, 0.3236, 0.994], ["Se", 0.3537, 0.322, 0.128], ["W", 0.8518, 0.9881, 0.0613], ["Se", 0.5203, 0.6559, 0.9944], ["Se", 0.5203, 0.6573, 0.129], ["W", 0.6864, 0.1555, 0.0596], ["Se", 0.3534, 0.8217, 0.9927], ["Se", 0.3537, 0.8245, 0.1284], ["W", 0.8531, 0.4894, 0.0608], ["Se", 0.5204, 0.1568, 0.9917], ["Se", 0.5195, 0.1529, 0.1264], ["W", 0.0194, 0.8227, 0.061], ["Se", 0.6875, 0.4898, 0.9936], ["Se", 0.6863, 0.4881, 0.1287], ["W", 0.0198, 0.3237, 0.0612], ["Se", 0.6865, 0.9883, 0.9928], ["Se", 0.6858, 0.9902, 0.1284], ["Y", 0.6177, 0.6974, 0.6628], ["O", 0.429, 0.8315, 0.561], ["O", 0.7819, 0.0028, 0.743], ["O", 0.38, 0.6679, 0.6791], ["O", 0.2329, 0.704, 0.8627], ["P", 0.6618, 0.2859, 0.2688], ["O", 0.4828, 0.0625, 0.8115], ["O", 0.1458, 0.6862, 0.3248], ["O", 0.1618, 0.1994, 0.4125], ["O", 0.2245, 0.9377, 0.7963], ["Y", 0.2147, 0.7845, 0.5751], ["Y", 0.3481, 0.3694, 0.384], ["O", 0.7497, 0.3415, 0.8746], ["P", 0.7892, 0.0713, 0.5878], ["O", 0.8091, 0.87, 0.8213], ["Y", 0.246, 0.048, 0.6673], ["O", 0.354, 0.0198, 0.5588], ["O", 0.423, 0.7155, 0.2971], ["Y", 0.3505, 0.2535, 0.2554], ["Y", 0.4671, 0.1339, 0.3879], ["Y", 0.3891, 0.3868, 0.8447], ["O", 0.433, 0.2189, 0.6361], ["Y", 0.9347, 0.7378, 0.6859], ["O", 0.611, 0.9182, 0.8161], ["O", 0.7302, 0.4321, 0.2881], ["P", 0.7757, 0.7529, 0.345], ["O", 0.3124, 0.055, 0.4598], ["O", 0.4643, 0.4288, 0.7634], ["Y", 0.7871, 0.1575, 0.3411], ["O", 0.8965, 0.0549, 0.5568], ["O", 0.7861, 0.634, 0.5317], ["Y", 0.0932, 0.0594, 0.3437], ["O", 0.5232, 0.9157, 0.6983], ["O", 0.7389, 0.4237, 0.7794], ["O", 0.3476, 0.9143, 0.3559], ["O", 0.0111, 0.3557, 0.5038], ["O", 0.8438, 0.1358, 0.6429], ["O", 0.6426, 0.9426, 0.3108], ["Y", 0.8373, 0.3292, 0.4501], ["Y", 0.7596, 0.9134, 0.4381], ["O", 0.0981, 0.8688, 0.623], ["O", 0.2058, 0.2312, 0.6611], ["Y", 0.9324, 0.4142, 0.6698], ["O", 0.6041, 0.4637, 0.8683], ["O", 0.858, 0.9078, 0.3535], ["Y", 0.0393, 0.9653, 0.8023], ["O", 0.7381, 0.7001, 0.4046], ["P", 0.553, 0.7978, 0.3273], ["Y", 0.5689, 0.3755, 0.6999], ["O", 0.8227, 0.8031, 0.6322], ["O", 0.9882, 0.1757, 0.3107], ["P", 0.2053, 0.8039, 0.3675], ["Y", 0.0487, 0.171, 0.4831], ["Y", 0.7049, 0.6117, 0.7981], ["O", 0.063, 0.3528, 0.717], ["O", 0.2061, 0.3678, 0.5454], ["O", 0.0729, 0.4515, 0.6004], ["O", 0.188, 0.7373, 0.424], ["O", 0.0218, 0.6052, 0.709], ["P", 0.1257, 0.4444, 0.5442], ["O", 0.6355, 0.4444, 0.5986], ["Y", 0.9569, 0.8738, 0.5626], ["Y", 0.5848, 0.2147, 0.5858], ["O", 0.195, 0.1093, 0.5381], ["O", 0.5259, 0.6765, 0.579], ["P", 0.3609, 0.0766, 0.7976], ["O", 0.2134, 0.5896, 0.5227], ["Y", 0.3628, 0.342, 0.5913], ["Y", 0.9894, 0.7546, 0.4467], ["O", 0.8731, 0.1257, 0.4306], ["O", 0.2779, 0.4987, 0.7972], ["Y", 0.637, 0.504, 0.4554], ["O", 0.4568, 0.5226, 0.4552], ["Y", 0.9102, 0.5397, 0.3364], ["O", 0.5392, 0.7907, 0.3901], ["O", 0.848, 0.698, 0.3145], ["O", 0.459, 0.4795, 0.6567], ["P", 0.7101, 0.8892, 0.7852], ["O", 0.7748, 0.258, 0.2479], ["O", 0.8527, 0.5396, 0.4243], ["Y", 0.2237, 0.5265, 0.3057], ["P", 0.3781, 0.7967, 0.6971], ["O", 0.1419, 0.0799, 0.2513], ["O", 0.5264, 0.3471, 0.403], ["O", 0.2603, 0.5123, 0.3866], ["O", 0.9117, 0.3663, 0.3663], ["O", 0.0694, 0.7839, 0.523], ["P", 0.812, 0.377, 0.8195], ["P", 0.7723, 0.5164, 0.5677], ["O", 0.7169, 0.5969, 0.708], ["O", 0.5453, 0.2637, 0.2311], ["O", 0.6653, 0.919, 0.5982], ["O", 0.3194, 0.1752, 0.3343], ["O", 0.9384, 0.7396, 0.7872], ["O", 0.0495, 0.9674, 0.716], ["O", 0.6389, 0.7193, 0.3149], ["Y", 0.0604, 0.3411, 0.8105], ["Y", 0.2968, 0.4449, 0.712], ["Y", 0.3679, 0.6487, 0.4488], ["Y", 0.4092, 0.7141, 0.8245], ["O", 0.5986, 0.8317, 0.4994], ["P", 0.5476, 0.8096, 0.5579], ["P", 0.3214, 0.1031, 0.5173], ["O", 0.6213, 0.7491, 0.7566], ["O", 0.8869, 0.5593, 0.609], ["O", 0.4449, 0.2515, 0.5244], ["O", 0.8207, 0.2572, 0.7913], ["Y", 0.0012, 0.1337, 0.6997], ["O", 0.318, 0.7666, 0.7556], ["O", 0.5194, 0.6244, 0.8612], ["O", 0.601, 0.1831, 0.3156], ["O", 0.3305, 0.1651, 0.8354], ["O", 0.2931, 0.8379, 0.6626], ["O", 0.3918, 0.1361, 0.7385], ["O", 0.0053, 0.4635, 0.2552], ["O", 0.6595, 0.1649, 0.4182], ["O", 0.1799, 0.3286, 0.8817], ["O", 0.0533, 0.1571, 0.7865], ["O", 0.1046, 0.8621, 0.3691], ["O", 0.9681, 0.485, 0.8233], ["O", 0.7285, 0.1426, 0.5568], ["Y", 0.6375, 0.1015, 0.7453], ["O", 0.3204, 0.4059, 0.2925], ["O", 0.9385, 0.9201, 0.4734], ["Y", 0.1012, 0.6924, 0.7882], ["O", 0.7541, 0.3999, 0.5283], ["O", 0.6918, 0.2651, 0.675], ["H", 0.0147, 0.5172, 0.2233], ["H", 0.9094, 0.3735, 0.2499], ["H", 0.9941, 0.1696, 0.2719], ["H", 0.0784, 0.0364, 0.2222], ["H", 0.1379, 0.2645, 0.9108], ["H", 0.1907, 0.6652, 0.8969], ["H", 0.6442, 0.4062, 0.8751], ["H", 0.5644, 0.6369, 0.8956]]}, "structure_after_r2scan": {"lattice_angstrom": [[11.424, 0.0, 0.0], [-5.712, 9.894, 0.0], [0.0, 0.0, 24.599]], "sites_fractional": [["W", 0.2174, 0.6471, 0.0584], ["Se", 0.8839, 0.3134, 0.9889], ["Se", 0.8827, 0.3114, 0.1251], ["W", 0.3836, 0.9798, 0.057], ["Se", 0.0492, 0.6459, 0.9906], ["Se", 0.0489, 0.6459, 0.1256], ["W", 0.2157, 0.1445, 0.0577], ["Se", 0.8818, 0.8111, 0.9901], ["Se", 0.8829, 0.8124, 0.1265], ["W", 0.382, 0.4797, 0.0586], ["Se", 0.0475, 0.1439, 0.991], ["Se", 0.0484, 0.1457, 0.1252], ["W", 0.55, 0.8136, 0.0584], ["Se", 0.2174, 0.482, 0.9904], ["Se", 0.2156, 0.4798, 0.1266], ["W", 0.5511, 0.3122, 0.0576], ["Se", 0.2156, 0.9788, 0.9893], ["Se", 0.2175, 0.9793, 0.1256], ["W", 0.717, 0.6444, 0.0588], ["Se", 0.3829, 0.3131, 0.9903], ["Se", 0.3831, 0.3115, 0.1253], ["W", 0.8804, 0.9771, 0.0581], ["Se", 0.5505, 0.6457, 0.9918], ["Se", 0.5499, 0.6463, 0.1264], ["W", 0.7168, 0.1457, 0.0568], ["Se", 0.3839, 0.8124, 0.9898], ["Se", 0.3837, 0.8147, 0.1261], ["W", 0.8818, 0.4779, 0.0578], ["Se", 0.5504, 0.1465, 0.9885], ["Se", 0.551, 0.1447, 0.1248], ["W", 0.0496, 0.8136, 0.058], ["Se", 0.717, 0.4793, 0.9899], ["Se", 0.716, 0.4771, 0.1266], ["W", 0.0501, 0.3143, 0.0576], ["Se", 0.7155, 0.978, 0.9894], ["Se", 0.716, 0.9804, 0.1261], ["Y", 0.6073, 0.6982, 0.6627], ["O", 0.4175, 0.8344, 0.5651], ["O", 0.7645, 0.0033, 0.7398], ["O", 0.3698, 0.6705, 0.6796], ["O", 0.218, 0.6979, 0.8637], ["P", 0.6625, 0.2914, 0.2676], ["O", 0.4635, 0.0557, 0.8221], ["O", 0.1445, 0.6914, 0.3257], ["O", 0.1603, 0.2072, 0.4129], ["O", 0.2104, 0.9328, 0.7961], ["Y", 0.2024, 0.7844, 0.5763], ["Y", 0.3485, 0.3772, 0.386], ["O", 0.7352, 0.3404, 0.8769], ["P", 0.7804, 0.0756, 0.5852], ["O", 0.795, 0.8721, 0.8182], ["Y", 0.2357, 0.0459, 0.671], ["O", 0.3431, 0.02, 0.5589], ["O", 0.4187, 0.7189, 0.2997], ["Y", 0.3552, 0.2619, 0.2582], ["Y", 0.4665, 0.1402, 0.3885], ["Y", 0.3762, 0.3862, 0.8435], ["O", 0.4215, 0.2163, 0.6389], ["Y", 0.9243, 0.7401, 0.6872], ["O", 0.5969, 0.9201, 0.8142], ["O", 0.7307, 0.4391, 0.286], ["P", 0.7727, 0.7625, 0.3476], ["O", 0.3065, 0.0603, 0.4599], ["O", 0.4525, 0.4263, 0.7628], ["Y", 0.7865, 0.1626, 0.3426], ["O", 0.8756, 0.0483, 0.5502], ["O", 0.7725, 0.6365, 0.5357], ["Y", 0.0919, 0.069, 0.344], ["O", 0.5044, 0.9198, 0.7001], ["O", 0.7241, 0.4215, 0.7814], ["O", 0.3478, 0.9215, 0.3547], ["O", 0.0031, 0.3597, 0.5049], ["O", 0.8485, 0.1457, 0.6379], ["O", 0.6372, 0.9488, 0.311], ["Y", 0.8317, 0.3375, 0.4508], ["Y", 0.7554, 0.9212, 0.4418], ["O", 0.088, 0.8729, 0.6239], ["O", 0.1948, 0.2288, 0.6634], ["Y", 0.9205, 0.4122, 0.6704], ["O", 0.59, 0.4639, 0.87], ["O", 0.856, 0.9167, 0.3553], ["Y", 0.0272, 0.9657, 0.805], ["O", 0.735, 0.7099, 0.4071], ["P", 0.5499, 0.8052, 0.3291], ["Y", 0.5619, 0.3783, 0.6998], ["O", 0.8148, 0.8101, 0.634], ["O", 0.9887, 0.1855, 0.3102], ["P", 0.2058, 0.8122, 0.367], ["Y", 0.0455, 0.1774, 0.4828], ["Y", 0.6919, 0.6136, 0.7986], ["O", 0.0508, 0.3515, 0.7182], ["O", 0.1967, 0.3706, 0.5476], ["O", 0.0665, 0.4618, 0.6008], ["O", 0.19, 0.7487, 0.4241], ["O", 0.0052, 0.6022, 0.711], ["P", 0.1183, 0.4492, 0.545], ["O", 0.6253, 0.4432, 0.6015], ["Y", 0.9473, 0.8747, 0.5629], ["Y", 0.574, 0.2148, 0.5875], ["O", 0.1862, 0.1117, 0.5381], ["O", 0.5203, 0.6836, 0.5793], ["P", 0.3469, 0.0699, 0.8006], ["O", 0.2076, 0.593, 0.5223], ["Y", 0.3481, 0.3363, 0.593], ["Y", 0.9905, 0.7658, 0.4455], ["O", 0.8717, 0.1314, 0.4291], ["O", 0.2666, 0.4972, 0.7977], ["Y", 0.6364, 0.5137, 0.457], ["O", 0.4555, 0.5312, 0.4562], ["Y", 0.9079, 0.5467, 0.3367], ["O", 0.5378, 0.7998, 0.3919], ["O", 0.8446, 0.7042, 0.3177], ["O", 0.4475, 0.48, 0.6565], ["P", 0.6953, 0.8908, 0.7824], ["O", 0.7747, 0.2637, 0.2461], ["O", 0.8512, 0.5492, 0.425], ["Y", 0.2201, 0.5294, 0.3078], ["P", 0.3627, 0.7959, 0.6984], ["O", 0.1472, 0.0898, 0.2521], ["O", 0.5265, 0.3531, 0.4057], ["O", 0.2563, 0.5165, 0.3887], ["O", 0.9059, 0.3727, 0.3671], ["O", 0.0573, 0.7822, 0.5238], ["P", 0.7971, 0.3744, 0.8217], ["P", 0.7611, 0.5178, 0.5699], ["O", 0.7066, 0.5996, 0.709], ["O", 0.5451, 0.2667, 0.2296], ["O", 0.6553, 0.9272, 0.5997], ["O", 0.3203, 0.1831, 0.3365], ["O", 0.9247, 0.7388, 0.7896], ["O", 0.039, 0.9669, 0.7185], ["O", 0.637, 0.7276, 0.317], ["Y", 0.0474, 0.3401, 0.8109], ["Y", 0.2859, 0.4447, 0.7122], ["Y", 0.3648, 0.656, 0.4501], ["Y", 0.3962, 0.7141, 0.8251], ["O", 0.5862, 0.8411, 0.5006], ["P", 0.5377, 0.816, 0.5595], ["P", 0.313, 0.1053, 0.5178], ["O", 0.6052, 0.7493, 0.7551], ["O", 0.8766, 0.5612, 0.6107], ["O", 0.4359, 0.2533, 0.5264], ["O", 0.8035, 0.2532, 0.7937], ["Y", 0.9873, 0.1309, 0.7009], ["O", 0.3022, 0.7622, 0.7568], ["O", 0.5114, 0.6265, 0.8584], ["O", 0.603, 0.1929, 0.3158], ["O", 0.3077, 0.161, 0.8326], ["O", 0.2727, 0.8324, 0.6647], ["O", 0.3956, 0.1265, 0.7413], ["O", 0.0042, 0.4682, 0.2567], ["O", 0.6578, 0.1693, 0.419], ["O", 0.1694, 0.3254, 0.8814], ["O", 0.0334, 0.1531, 0.7881], ["O", 0.1055, 0.8706, 0.3677], ["O", 0.9534, 0.4813, 0.8255], ["O", 0.7183, 0.1475, 0.5556], ["Y", 0.6124, 0.1012, 0.7503], ["O", 0.3204, 0.4118, 0.2948], ["O", 0.9375, 0.9259, 0.4731], ["Y", 0.0847, 0.688, 0.7899], ["O", 0.7441, 0.4045, 0.5292], ["O", 0.682, 0.2656, 0.6757], ["H", 0.0171, 0.5239, 0.2251], ["H", 0.9086, 0.3783, 0.2499], ["H", 0.9957, 0.1827, 0.2712], ["H", 0.0836, 0.0466, 0.223], ["H", 0.1267, 0.2501, 0.9061], ["H", 0.1708, 0.6521, 0.8963], ["H", 0.6303, 0.4063, 0.8765], ["H", 0.5558, 0.6333, 0.8926]]}, "definitions": "The barrier for holes is the channel's valence edge less the insulator's, and that for electrons is the insulator's conduction edge less the channel's. By our own rule, the glass's valence edge passes over one filled level for every 20 anions, which in oxides usually puts it 0.2 to 0.7 eV under the highest, and with nitrogen can put it further. Its conduction edge passes over up to as many empty levels that are spread over fewer than ten atoms.", "run_times": ["r²SCAN and HSE06 on the channel in our DFT code, 2 runs (3 to 12 atoms): 24 to 45 s each on 16 vCPUs (AMD EPYC, Intel Xeon).", "melt, quench and vibrations of the glass with PET-MAD, 6 runs (101 atoms): 1,452 to 2,289 s each on 4 vCPUs (AMD EPYC).", "r²SCAN relaxation of the glass in our DFT code, 6 runs (101 atoms): 129 to 437 s each on 16 vCPUs (AMD EPYC).", "levels of the glass in our DFT code, once with HSE06 and twice with dielectric-dependent PBE0, 6 runs (101 atoms): 184 to 382 s each on 16 vCPUs (AMD EPYC).", "melt and quench of the film with PET-MAD, 16 runs (135 atoms): 2,142 to 3,860 s each on 4 vCPUs (AMD EPYC).", "relaxation of the sheet on the film with PET-MAD and D3, 16 runs (171 atoms): 523 to 756 s each on 4 vCPUs (AMD EPYC).", "r²SCAN+rVV10 relaxation of the stack in our DFT code, 16 runs (171 atoms): 76 to 296 s each on 16 vCPUs (AMD EPYC, Intel Xeon)."]}